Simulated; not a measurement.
{"formula": "Li2O2", "space_group": "Immm", "property": "band gap under pressure", "method": {"name": "r²SCAN, from cells of slightly less and more volume with the shape and atoms relaxed, at 0 K", "program": "dft", "known_error": "In our tests of r²SCAN on nine mostly stiff crystals without moments, the gap's dE/d ln V was on average 1.0 eV from the measured one and its dE/dP 7 meV per GPa, though a soft crystal's error per GPa can be many times that."}, "notes": ["The remaining notes are on the crystal's structure and ground state.", "The gap in r²SCAN is typically 20 to 30% too narrow, by our tests."], "caution": "Some of these results are doubtful; see the notes after them.", "structure": {"cell": {"a": 3.053, "b": 4.148, "c": 5.325}, "sites": [["Li", "4i", 0, 0, 0.2821], ["O", "4g", 0, 0.3184, 0]], "relaxed_in": "r²SCAN", "starting_structure": "a guess, made by putting other elements into another crystal's structure, and relaxing or resizing it with learned potentials"}, "values": {"gap_slope_with_pressure_meV_per_GPa": -0.1, "gap_slope_with_log_volume_eV": 0.01, "least_direct_gap_slope_with_log_volume_eV": -0.88, "hydrostatic_bulk_modulus_GPa": 75.5}, "measured": ["Measured on Li2O2 (P63/mmc): bulk modulus 94.77 GPa (powder, synchrotron XRD in a diamond anvil cell to 57 GPa)."], "ground_state": {"method": "r²SCAN", "program": "dft", "energy_above_hull_meV_per_atom": 51, "band_gap_eV": 2.5, "magnetic_order": "none"}, "notes_on_the_results": {"notes": ["With 2% less and more volume (steps of 0.02 in ln V), and the shape and atoms relaxed, the pressure changes by +1.57 and −1.45 GPa, which is a bulk modulus of 75.5 GPa. Each 1% of volume changes a by 0.38%, b by 0.35% and c by 0.27%.", "The r²SCAN gap changes by −1 meV when squeezed and by 0 meV when stretched, so dE/d ln V is 0.01 eV and dE/dP is −0.1 meV per GPa.", "The least direct gap changes by +18 meV when squeezed and by −18 meV when stretched, so its dE/d ln V is −0.88 eV and its dE/dP is 11.7 meV per GPa.", "Its elastic constants didn't settle whether the structure is mechanically stable, and these results are for it with its symmetry kept.", "A slope of under 1 eV in the volume is within the method's error, so even its sign is unsure.", "The remaining notes are on the crystal's structure and ground state.", "The crystal lies 51 meV per atom above another structure of this formula, one from the Materials Project in space group P6_3/mmc."]}, "run_times": {"this_property": ["r²SCAN relaxation in a fixed cell, 6 runs (4 atoms, 1,152 k-points): from 6 s (2 steps) to 13 s (4 steps) on 4 vCPUs (Intel Xeon), summing to 52 s.", "r²SCAN single point with band energies, 3 runs (4 atoms, 288 k-points): from 3 s to 4 s (both of those: bands at 104 k-points) on 4 vCPUs (Intel Xeon), summing to 11 s.", "Together these used 4.2 vCPU-minutes."]}}